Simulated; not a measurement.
{"formula": "MgPd2", "space_group": "Pnma", "property": "Seebeck coefficient against doping and temperature", "of": {"carriers": "holes"}, "method": {"name": "Boltzmann equation at a constant relaxation time, on r²SCAN's bands with spin–orbit coupling", "program": "The DFT code and BoltzTraP2 26.3.1", "known_error": "In our tests on six undoped semimetals at 300 K, it had the wrong sign in four, and missed the measured coefficients by 9 to 177 μV/K. In later tests with the DFT code on ScAs and WSi₂, whose bands overlap by over 1 eV, it had the right signs, and missed their small coefficients by up to 7 μV/K. Our only test on a doped crystal whose bands overlap by over 0.1 eV in r²SCAN was Cu₃SbSe₄, which is really a semiconductor, and there it missed measured coefficients by up to 340 μV/K."}, "notes": ["Each mass is that of one parabolic band with as many holes and the same conductivity or Seebeck coefficient. Those are of the holes alone, and count the undoped crystal's own among them.", "The values without an axis are for grains of all orientations side by side.", "While one sign of carrier conducts, the coefficient depends on how the relaxation time changes with energy, and not on its length. The second set of values has scattering in proportion to the density of states, which in doped crystals missed measurements by more, nearly always falling short, and sometimes had the wrong sign. Among undoped semimetals it had the measured sign in CoSi, NbP, NbAs, TaAs and ScAs, but on r²SCAN's bands not in Fe₂VAl.", "Doping only moves the Fermi level in the static crystal's bands, which is crude at 10²¹ per cm³. Phonon drag and polarons are left out, and whether the crystal can be so doped or so heated isn't calculated."], "caution": "Some of these results are doubtful; see the notes after them.", "values": {"seebeck_coefficient_microvolt_per_K": null}, "structure": {"cell": {"a": 5.47, "b": 4.146, "c": 8.089}, "sites": [["Mg", "4c", 0.1664, 0.25, 0.0979], ["Pd", "4c", 0.0694, 0.25, 0.7643], ["Pd", "4c", 0.1571, 0.25, 0.4272]], "relaxed_in": "r²SCAN", "starting_structure": "a calculated one from the Materials Project"}, "ground_state": {"method": "r²SCAN", "program": "dft", "energy_above_hull_meV_per_atom": 0, "magnetic_order": "none"}, "notes_on_the_results": {"notes": ["The interpolation misses further points by about 14 meV, which is more than our check allows. So the figures are only a guide, and aren't counted as this crystal's values.", "The undoped crystal's own electrons and holes change the coefficient by 10 μV/K or more up to 10²¹ per cm³ at 300 K, up to 10²¹ at 600 K and up to 10²¹ at 900 K, and the second set's often at heavier doping and lower temperature too. Those values, of which some even have their sign reversed, hang on the overlap, and on giving electrons and holes the same relaxation time.", "The bands have an overlap of 1.31 eV, against an overlap of 1.23 eV without spin–orbit coupling. A narrow gap or an overlap can change much with the method, and these results with it.", "Within 0.3 eV of their top, the valence bands have maxima at a point near k = (0, 0.22, 0.4) (4 valleys). Here k is in the reciprocal axes of the conventional cell. Valleys with a barrier of under 15 meV between them count as one.", "BoltzTraP2 interpolated the bands from 817 k-points that symmetry leaves distinct, and misses further points in and around the overlap by about 14 meV.", "If the real crystal has a gap, even HSE06 may leave it too narrow or closed, since the structure was relaxed without one, which can move the bonds that set it.", "The undoped values hang on the overlap, and the coefficient above all on the assumption that electrons and holes have the same relaxation time.", "No doping that was calculated gives the coefficient the carriers' own sign, so they have no power factor."]}, "run_times": {"this_property": ["r²SCAN+SOC single point with band energies, 7 runs (12 atoms, 288 k-points): from 43 s (bands at 48 k-points) to 97 s (bands at 136 k-points) on 16 vCPUs (AMD EPYC), summing to 7.5 min.", "BoltzTraP2, band interpolation and Boltzmann transport (12 atoms, 20 bands, 817 irreducible k-points): 39 s on 4 vCPUs (AMD EPYC).", "BoltzTraP2, band interpolation and search for valleys (12 atoms, 20 bands, 817 irreducible k-points): 24 s on 4 vCPUs (AMD EPYC).", "Together these used 2.1 vCPU-hours."]}}